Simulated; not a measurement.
{"formula": "AgAuSe", "space_group": "Cmcm", "property": "relaxed structure and formation energy", "method": {"name": "r²SCAN", "program": "our DFT code", "known_error": "On compounds other than oxides and halides in our tests, it missed measured formation enthalpies by 0.06 eV per atom and volumes by 1.6% on average. Its competing phases and elements may have used any of our builds. Put on one zero, their energies agreed within 0.13 meV per atom in nine of ten, but about one magnetic run in fifty ended in another state."}, "notes": ["A learned potential took the relaxation's first steps, and DFT finished it. No distortion of lower symmetry was looked for, except any that an order of spins or orbitals brings, so the crystal may be unstable against one.", "The values with spin–orbit coupling rest on a further run, with no atom moved. All the others leave it out. In our tests on six compounds, our DFT code and VASP differed by 0.01 eV per atom on average in the coupling's effect on the formation energy.", "The hull is built from a list of measured and predicted phases of these elements, in the same method. Most of those were relaxed by a learned potential and then loosely by DFT, which in a few left the potential's cell as it was.", "In our tests the cohesive energies of 22 transition metals missed by 0.4 eV per atom on average, and a compound carries its elements' errors in proportion.", "The formation energy is relative to fcc Ag, fcc Au and trigonal Se.", "r²SCAN puts Cu's and Ag's filled d levels too high, so such a compound's gap is typically 0.6 to 1.1 eV too narrow, and can close."], "caution": "Some of these results are doubtful; see the notes after them.", "values": {"formation_energy_eV_per_atom": -0.11, "energy_above_hull_meV_per_atom": 22, "cohesive_energy_eV_per_atom": 3.05, "band_gap_eV": 0.65, "gap_is_direct": false, "least_direct_gap_eV": 0.68, "density_g_per_cm3": 8.92, "volume_Å3_per_atom": 23.81, "magnetic_order": "none", "formation_energy_with_spin_orbit_eV_per_atom": -0.097, "band_gap_with_spin_orbit_eV": 0.62, "least_direct_gap_with_spin_orbit_eV": 0.65, "dimensions_of_bonding": 3, "is_polar": false, "nearest_neighbours_Å": {"Au–Se": 2.45, "Ag–Se": 2.7}, "neighbours": {"Ag": "3 Se (2 at 2.70 and 1 at 2.77 Å) and 4 Au at 2.97 Å", "Au": "2 Se at 2.45 Å (180° apart) and 4 Ag at 2.97 Å", "Se": "2 Au at 2.45 Å (98° apart) and 3 Ag (2 at 2.70 and 1 at 2.77 Å)"}, "shortest_distances_of_other_pairs_Å": {"Au–Au": 3.71, "Ag–Ag": 3.73}, "lowest_mixture_of_other_formulas": [{"formula": "Ag3AuSe2", "space_group": "I4_132", "share_of_atoms": 0.6, "formation_energy_eV_per_atom": -0.148, "structure_is_from": "the Materials Project"}, {"formula": "AuSe", "space_group": "C2/m", "share_of_atoms": 0.267, "formation_energy_eV_per_atom": -0.132, "structure_is_from": "the Materials Project"}, {"formula": "AgAu3", "space_group": "Pm-3m", "share_of_atoms": 0.133, "formation_energy_eV_per_atom": -0.06, "structure_is_from": "the Materials Project"}], "energy_above_that_mixture_meV_per_atom": 22}, "structure": {"cell": {"a": 4.632, "b": 8.324, "c": 7.41}, "sites": [["Ag", "4c", 0, 0.4753, 0.25], ["Au", "4a", 0, 0, 0], ["Se", "4c", 0, 0.8076, 0.25]], "relaxed_in": "r²SCAN", "before_relaxation": {"source": "a calculated one from the Alexandria database", "space_group": "Cmcm", "cell": {"a": 4.677, "b": 8.34, "c": 7.634}, "sites": [["Ag", "4c", 0, 0.4751, 0.25], ["Au", "4a", 0, 0, 0], ["Se", "4c", 0, 0.8114, 0.25]]}}, "notes_on_the_results": {"notes": ["With a gap as narrow as this crystal's, r²SCAN can put the wrong valley lowest, as it does in Ge.", "Through its 3 Se, Ag shares corners with 6 Ag (Ag–Se–Ag 118 to 121°). That count leaves out Au.", "Another structure of this formula, one from Alexandria in space group C2/m, lies 15 meV per atom below the crystal. That structure has a formation energy of −0.125 eV per atom and 23.0 Å³ per atom, and is listed with 6 atoms in its primitive cell. On its own mesh of k-points, that structure's gap is zero in r²SCAN.", "No moments survive from a start with parallel spins.", "The band gap is indirect, from Γ to a point near k = (0, 0.14, 0). At their nearest, the two edges' k-points lie 0.11 Å⁻¹ apart. The least direct gap lies at a point near k = (0, 0.11, 0). Here k is in the reciprocal axes of the conventional cell."]}, "run_times": {"relaxation_and_ground_state": ["The learned potential PET-MAD, first guess at the structure, which DFT may not use (6 atoms): 13 s on 4 vCPUs (AMD EPYC).", "Our DFT code, r²SCAN single point, 4 runs (6 atoms): from 8 s (108 k-points) to 12 s (320 k-points) on 4 vCPUs (AMD EPYC), summing to 39 s.", "Our DFT code, r²SCAN relaxation (6 atoms, 128 k-points, 6 steps): 15 s on 4 vCPUs (AMD EPYC).", "Our DFT code, r²SCAN single point with band energies, 5 runs (6 atoms, 180 k-points): from 8 s (bands at 4 k-points) to 19 s (bands at 148 k-points) on 4 vCPUs (AMD EPYC), summing to 57 s.", "Our DFT code, r²SCAN+SOC single point with band energies (6 atoms, 108 k-points, bands at 14 k-points): 18 s on 4 vCPUs (AMD EPYC).", "Together these used 9.5 vCPU-minutes."]}}